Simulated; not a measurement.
{"formula": "CuInSb2Se5", "space_group": "Cmc2_1", "property": "effective masses", "method": {"name": "r²SCAN+rVV10 without spin–orbit coupling or phonons, as the bare bands' conductivity masses, averaged over each edge's carriers at 300 K", "program": "The DFT code and BoltzTraP2 26.3.1"}, "notes": ["A carrier's mass is the harmonic mean over directions.", "The distance to the next band is the least at one k-point, among the states within 0.1 eV of the edge.", "Spin–orbit coupling on its heavy atoms can change the masses markedly.", "Values are capped at 50 mₑ. A heavier mass is only rough, and the interpolation's noise can make it far too light.", "The remaining notes are on the crystal's structure and ground state.", "r²SCAN+rVV10 puts Cu's and Ag's filled d levels too high, so such a compound's gap is typically 0.6 to 1.1 eV too narrow, and can close."], "caution": "Some of these results are doubtful; see the notes after them.", "values": {"electron_mass_mₑ": 0.22, "electron_masses_by_direction_mₑ": {"along a": 0.13, "along b": 0.28, "along c": 0.41}, "electron_density_of_states_mass_mₑ": 0.24, "effective_density_of_conduction_states_at_300_K_per_cm3": 2.9e+18, "conduction_bottom_at": "Γ", "distance_to_the_next_conduction_band_eV": 0.36, "hole_mass_mₑ": 0.76, "hole_masses_by_direction_mₑ": {"along a": 0.31, "along c": 1.4, "along b": "over 50"}, "hole_density_of_states_mass_mₑ": 1.7, "effective_density_of_valence_states_at_300_K_per_cm3": 5.4e+19, "valence_top_at": "Γ", "distance_to_the_next_valence_band_eV": 0.14}, "structure": {"cell": {"a": 3.905, "b": 18.358, "c": 12.484}, "sites": [["Cu", "4a", 0, 0.0682, 0], ["In", "4a", 0, 0.2767, 0.4421], ["Sb", "4a", 0, 0.3981, 0.207], ["Sb", "4a", 0, 0.4061, 0.8025], ["Se", "4a", 0, 0.0051, 0.167], ["Se", "4a", 0, 0.1306, 0.4464], ["Se", "4a", 0, 0.189, 0.0748], ["Se", "4a", 0, 0.2082, 0.7778], ["Se", "4a", 0, 0.4622, 0.3993]], "relaxed_in": "r²SCAN+rVV10", "starting_structure": "a calculated one from the Alexandria database"}, "ground_state": {"method": "r²SCAN+rVV10", "program": "dft", "energy_above_hull_meV_per_atom": 62, "magnetic_order": "none"}, "notes_on_the_results": {"notes": ["Holes, whose edge lies at Γ: 0.31 mₑ along a, 1.36 along c and 85 along b, with a harmonic mean of 0.76. Their density-of-states mass, with all bands and valleys, is 1.66 mₑ. At the edge's own wavevector, the next band lies 0.31 eV lower. Among the states within 0.1 eV of the edge, that vertical distance falls to about 0.14 eV.", "The gap of these bands, 0.45 eV, is well under HSE06's with spin–orbit coupling, 0.95, so a light band's mass is probably too light."], "on_the_method": {"known_error": "These bands' gap is far from HSE06's, which our tests don't cover, and a light band's mass can then be off by a factor of two or more."}}, "run_times": {"this_property": ["r²SCAN+rVV10 single point with band energies, 6 runs (18 atoms, 80 k-points): from 14 s (bands at 34 k-points) to 4.1 min (bands at 249 k-points) on 16 vCPUs, summing to 14 min.", "BoltzTraP2, band interpolation and Boltzmann transport (18 atoms, 6 bands, 576 irreducible k-points): 16 s on 4 vCPUs (AMD EPYC).", "Together these used 3.7 vCPU-hours."]}}